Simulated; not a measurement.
{"formula": "Ru3Al2Si3", "space_group": "P-1", "property": "point defect", "of": {"defect": "interstitial Al"}, "method": {"name": "r²SCAN supercell at one k-point, searched from several starting structures in PBEsol, corrected for its size, and set against HSE06's band edges", "program": "VASP 6.6.1, with our DFT code for the band edges and the permittivity, and pydefect 0.10.1 for the correction"}, "notes": ["Charges from +3 to +1 were calculated, in a supercell of 80 atoms whose images lie 10.5 Å apart. There, at one mean-value k-point, away from Γ, VASP relaxed nine defect structures with PBEsol, and then, with r²SCAN, the best at each charge that the defect held. A relaxation stops, often at its first step in the second functional, once it is predicted to gain under 4 meV more in the first or 8 meV in the second, and that gain is counted. One that runs out of steps may have up to 50 meV left. The size correction (after Kumagai and Oba) uses a static permittivity of 35 to 43 by axis, from our DFT code's perturbation theory with r²SCAN. That functional gives this crystal a direct gap of only 0.19 eV, so the permittivity is a rough one, from a coarse k-mesh that avoids the points of high symmetry.", "The remaining notes are on the crystal's structure and ground state.", "In an intermetallic compound, boride, carbide or silicide of a transition metal, the gap in r²SCAN can be too wide as well as too narrow."], "caution": "Some of these results are doubtful; see the notes after them.", "structure": {"cell": {"a": 4.756, "b": 6.635, "c": 7.817, "alpha": 102.7, "beta": 106.35, "gamma": 100.59}, "sites": [["Ru", "2i", 0.0399, 0.2886, 0.4217], ["Ru", "2i", 0.1372, 0.32, 0.0571], ["Ru", "2i", 0.3683, 0.0269, 0.2343], ["Al", "2i", 0.048, 0.643, 0.2681], ["Al", "2i", 0.4219, 0.6749, 0.0592], ["Si", "2i", 0.1891, 0.9771, 0.8884], ["Si", "2i", 0.2657, 0.0253, 0.5227], ["Si", "2i", 0.4589, 0.5848, 0.6484]], "relaxed_in": "r²SCAN", "starting_structure": "a guess, made by putting other elements into another crystal's structure, and relaxing or resizing it with learned potentials"}, "values": {"host_band_gap_eV": 0.6, "stable_charges": [3, 1], "further_charges_may_be_stable": true, "transition_levels": [{"charges": "+3/+1", "above_valence_band_eV": 0.41, "below_conduction_band_eV": 0.19}], "formation_energy_with_fermi_level_at_valence_band_top_eV": {"+3": 2.13, "+1": 2.96}, "formation_energy_with_fermi_level_in_mid_gap_eV": 3.04, "growth_for_these_energies": {"favours_the_defect": "most", "chemical_potentials_from_elements_at_0_K_eV": {"Al": -0.37}, "in_equilibrium_with": ["solid RuAl₂ from the Materials Project", "solid RuSi₂ from the Materials Project"]}, "opposite_growth": {"chemical_potentials_from_elements_at_0_K_eV": {"Al": -0.76}, "in_equilibrium_with": ["solid Ru₂Si₃ from the Materials Project", "solid Ru₄AlSi₃ from our own calculations"], "adds_to_formation_energy_eV": 0.39}}, "ground_state": {"method": "r²SCAN", "program": "our DFT code", "energy_above_hull_meV_per_atom": 0, "magnetic_order": "none"}, "notes_on_the_results": {"notes": ["Aligned by the mean electrostatic potential, HSE06's valence-band top lies 0.27 eV below r²SCAN's, and its conduction-band bottom 0.13 eV above r²SCAN's, whose gap is 0.21 eV with the supercell's settings. Unless it is said below, a deep level stays put while those edges move, so its depth changes by that edge's shift.", "The level (+3/+1) takes more than one electron at once (negative U), and there the charge +2 lies 0.16 eV higher by a hydrogen-like estimate.", "At a charge of +3, it has 6 Ru at 2.40 to 2.90 Å, 3 Al at 2.42 to 2.80 Å and 3 Si at 2.46 to 2.71 Å, and one Al atom has moved 1.4 Å away from it. At a charge of +1, it has 2 Si at 2.48 Å, 5 Ru at 2.50 to 2.72 Å and 1 Al at 2.93 Å, and one Si atom has moved 2.3 Å away from it.", "From its element at 0 K, whatever else that would form, it costs 0.37 eV less.", "This method can miss carriers that trap themselves on low-spin Co in its oxides, so it may miss one on Ru here, and a shallow level may in truth be deep. No run was made at a negative charge, since the search stops where PBEsol shows no level of the defect's own for more electrons, so such a state isn't ruled out.", "No charge more negative than +1 was calculated. The defect may rearrange again to take more carriers, so which of those are stable isn't known.", "These numbers aren't settled, and are only for information. With the Fermi level at the valence-band top, the formation energy came out at 3.56 eV at a charge of 0. Counted from the valence-band top, the runs put the level (+1/0) at 0.60 eV.", "Only its likeliest places were calculated, so a lower one may have been missed. At a charge of +1 it has pushed one Si so far that it may have taken that atom's site, and left that atom as the interstitial. The two may then cost less apart. Only the nearest neighbours are listed, so longer bonds may be left out."], "on_the_method": {"known_error": "This sort of defect wasn't checked systematically, but donors' levels deeper than 0.1 eV were 0.4 eV from measured ones on average, and anion vacancies' 0.6 eV; formation energies were 0.5 eV off for Schottky and Frenkel pairs, nearly all in halides, and a like calculation of neutral oxygen vacancies was 0.8 eV off."}}, "run_times": {"this_property": ["Our DFT code, r²SCAN single point (16 atoms, 45 k-points): 10 s on 4 vCPUs (AMD EPYC).", "Our DFT code, HSE06 single point with band energies, 2 runs (16 atoms, 72 k-points): 4.1 min (bands at 5 k-points) and 4.9 min (bands at 7 k-points) on 16 vCPUs (AMD EPYC).", "Our DFT code, r²SCAN single point with band energies (16 atoms, 96 k-points, bands at 4 k-points): 7 s on 16 vCPUs (AMD EPYC).", "Our DFT code, r²SCAN DFPT permittivity and Born charges with their ground state (16 atoms, 45 k-points): 2.4 min on 16 vCPUs (AMD EPYC).", "Our DFT code, r²SCAN DFPT Γ-point phonons with their ground state (16 atoms, 45 k-points): 44 s on 16 vCPUs (AMD EPYC).", "pydefect, finite-size charge corrections, 12 runs: 2 to 3 s each on 4 vCPUs (AMD EPYC), summing to 32 s.", "Its runs, timed or not, include those on the perfect crystal, and any on an element, but not those behind its hull of competing phases."]}}